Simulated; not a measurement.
{"formula": "LiScZrS4", "space_group": "Imma", "property": "electric field gradients and quadrupole couplings", "method": {"name": "r²SCAN", "program": "dft", "known_error": "In our tests on 74 crystals, 83 quadrupole couplings of various elements lay typically 10% from the measured ones, and within 25% four times in five, though small ones can be far off."}, "notes": ["The gradients are for atoms at rest. Vzz is the tensor's principal value of largest size. A coupling is the size of eQVzz/h, for the isotope's tabulated quadrupole moment Q (Stone, IAEA, INDC(NDS)-0833, 2021). A site's number counts its element's sites in the structure's order.", "The remaining notes are on the crystal's structure and ground state.", "The gap in r²SCAN is typically 20 to 30% too narrow, by our tests."], "caution": "Some of these results are doubtful; see the notes after them.", "values": {"sites": {"Li": {"Vzz_1e21_V_per_m2": -0.023, "asymmetry": 0.82, "isotope": "7Li", "quadrupole_coupling_size_MHz": 0.022, "highest_NQR_line_MHz": 0.012}, "Sc": {"Vzz_1e21_V_per_m2": 0.82, "asymmetry": 0.49, "Vzz_axis": "along c (towards a neighbouring S)", "isotope": "45Sc", "quadrupole_coupling_size_MHz": 4.34, "highest_NQR_line_MHz": 0.907}, "Zr": {"Vzz_1e21_V_per_m2": -2.65, "asymmetry": 0.01, "isotope": "91Zr", "quadrupole_coupling_size_MHz": 11.3, "highest_NQR_line_MHz": 3.38}, "S1": {"Vzz_1e21_V_per_m2": -0.93, "asymmetry": 0.4, "isotope": "33S", "quadrupole_coupling_size_MHz": 1.57, "highest_NQR_line_MHz": 0.803}, "S2": {"Vzz_1e21_V_per_m2": -0.67, "asymmetry": 0.02, "isotope": "33S", "quadrupole_coupling_size_MHz": 1.12, "highest_NQR_line_MHz": 0.559}}}, "structure": {"cell": {"a": 7.52, "b": 7.513, "c": 10.626}, "sites": [["Li", "4e", 0, 0.25, 0.6188], ["Sc", "4a", 0, 0, 0], ["Zr", "4c", 0.25, 0.25, 0.25], ["S", "8h", 0, 0.0145, 0.2448], ["S", "8i", 0.2347, 0.25, 0.0096]], "relaxed_in": "r²SCAN", "starting_structure": "a calculated one from the Alexandria database"}, "ground_state": {"method": "r²SCAN", "program": "dft", "energy_above_hull_meV_per_atom": 0, "magnetic_order": "none"}, "notes_on_the_results": {"notes": ["Where the asymmetry is near 1, Vzz's sign and axis say little."]}, "run_times": {"this_property": ["r²SCAN single point with electric field gradients (14 atoms, 5×5×5 k-mesh): 20 s on 4 vCPUs (Intel Xeon)."]}}